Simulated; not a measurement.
{"formula": "CsSc(SO4)2", "space_group": "P-3m1", "property": "electric field gradients and quadrupole couplings", "method": {"name": "r²SCAN", "program": "dft", "known_error": "In our tests on 74 crystals, 83 quadrupole couplings of various elements lay typically 10% from the measured ones, and within 25% four times in five, though small ones can be far off."}, "notes": ["The gradients are for atoms at rest. Vzz is the tensor's principal value of largest size. A coupling is the size of eQVzz/h, for the isotope's tabulated quadrupole moment Q (Stone, IAEA, INDC(NDS)-0833, 2021). A site's number counts its element's sites in the structure's order.", "The remaining notes are on the crystal's structure and ground state.", "The gap in r²SCAN is typically 20 to 30% too narrow, by our tests."], "values": {"sites": {"Cs": {"Vzz_1e21_V_per_m2": 3.49, "asymmetry": 0.0, "isotope": "133Cs", "quadrupole_coupling_size_MHz": 0.289, "highest_NQR_line_MHz": 0.062}, "Sc": {"Vzz_1e21_V_per_m2": 0.49, "asymmetry": 0.0, "Vzz_axis": "along c", "isotope": "45Sc", "quadrupole_coupling_size_MHz": 2.63, "highest_NQR_line_MHz": 0.564}, "S": {"Vzz_1e21_V_per_m2": -3.23, "asymmetry": 0.0, "isotope": "33S", "quadrupole_coupling_size_MHz": 5.42, "highest_NQR_line_MHz": 2.71}, "O1": {"Vzz_1e21_V_per_m2": 12.9, "asymmetry": 0.0, "isotope": "17O", "quadrupole_coupling_size_MHz": 7.96, "highest_NQR_line_MHz": 2.39}, "O2": {"Vzz_1e21_V_per_m2": 14.1, "asymmetry": 0.02, "isotope": "17O", "quadrupole_coupling_size_MHz": 8.74, "highest_NQR_line_MHz": 2.62}}}, "structure": {"cell": {"a": 5.288, "c": 8.489}, "sites": [["Cs", "1a", 0, 0, 0], ["Sc", "1b", 0, 0, 0.5], ["S", "2d", "1/3", "2/3", 0.2934], ["O", "2d", "1/3", "2/3", 0.1228], ["O", "6i", 0.1816, 0.8184, 0.3542]], "relaxed_in": "r²SCAN", "starting_structure": "a calculated one from the Materials Project"}, "ground_state": {"method": "r²SCAN", "program": "dft", "energy_above_hull_meV_per_atom": 8, "magnetic_order": "none"}, "notes_on_the_results": {"notes": ["The remaining notes are on the crystal's structure and ground state.", "The crystal's relaxation began in space group P321 with 12 atoms in the primitive cell, and ended within 0.03 Å of the higher symmetry of space group P-3m1.", "The crystal lies 8 meV per atom above another structure of this formula, one from OQMD in space group P-3."]}, "run_times": {"this_property": ["r²SCAN single point with electric field gradients (12 atoms, 240 k-points): 19 s on 4 vCPUs (Intel Xeon)."]}}